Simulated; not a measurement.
{"formula": "BaPd2In2", "space_group": "I4/mmm", "property": "optical response and colour of a metal", "method": {"name": "r²SCAN", "program": "dft", "known_error": "In our tests on 21 metals, its reflectance near 633 nm missed the measured one by 4 percentage points in the median, but by 19 to 28 in copper, TiN and AuAl₂, and in an earlier test by 38 in VN."}, "notes": ["The spectrum is that of independent particles, without local fields or spin–orbit coupling. The free electrons' damping isn't calculated, but taken as 0.1 eV. The transitions between bands are smeared by 0.1 eV, and their lifetimes, which would smooth peaks and dips, are left out.", "A reflectance is a flat surface's at normal incidence, and the colour is that of its mirror reflection in daylight. They and ε are means over polarisations. The film is free-standing and has that mean ε, and the sunlight is AM1.5G. The sphere is far smaller than the wavelength, and a value for a range is a mean over photon energy. The dip is the lowest clear local minimum from 390 to 750 nm, and its place is only rough.", "The lowest plasmon is taken as the first energy at which ε₁ rises through zero with an ε₂ under 2, or under 5 if that zero is sharp. The strongest peak of energy loss can lie far higher. Over 8 eV ε₁ often grazes zero, so the plasmon can be many eV wide, and another zero could have counted. Its energy hasn't been tested against measurement."], "caution": "The crystal's structure or ground state is in some doubt; see the notes after the results.", "values": {"unscreened_plasma_energy_of_free_electrons_eV": 4.57, "least_unscreened_plasma_energy_over_polarisations_eV": 4.05, "polarisation_of_plasmon_and_onset": "across c", "lowest_plasmon_eV": 9.49, "interband_onset_eV": null, "reflectance_percent": {"450 nm": 27, "550 nm": 68, "633 nm": 74, "650 nm": 74}, "permittivity_at_633_nm": {"ε1": -11, "ε2": 8.3}, "dip_in_reflectance": {"wavelength_nm": 460, "reflectance_percent": 27}, "interband_ε2": {"0.5 eV": 42, "0.75 eV": 45, "1 eV": 32, "1.25 eV": 23, "1.5 eV": 20, "2 eV": 7.4, "3 eV": 6.9, "5 eV": 4.8}, "plasmonic_quality_−ε1/ε2_at_633_nm": 1.4, "colour_CIELAB": {"L*": 84, "a*": -3, "b*": 37, "C*": 37}, "sunlight_absorbed_by_an_opaque_piece_percent": 36, "daylight_through_a_10_nm_film_percent": 54, "width_of_hyperbolic_range_eV": 0.0, "absorption_of_a_small_sphere_in_water_um2_per_um3": {"400 to 700 nm": 34, "700 to 1350 nm": 5.1}, "mean_interband_ε2_from_800_to_2500_nm": 32}, "structure": {"cell": {"a": 4.931, "c": 10.446}, "sites": [["Ba", "2a", 0, 0, 0], ["Pd", "4d", 0, 0.5, 0.25], ["In", "4e", 0, 0, 0.3533]], "relaxed_in": "r²SCAN", "starting_structure": "a calculated one from the Open Quantum Materials Database"}, "ground_state": {"method": "r²SCAN", "program": "dft", "energy_above_hull_meV_per_atom": 41, "magnetic_order": "none"}, "notes_on_the_results": {"notes": ["The free electrons' plasma energy is 4.57 eV (4.8 across c and 4.0 along c). The plasmon is given for light polarised across c, where the crystal conducts best. That polarisation's ε₁ first rises through zero at 2.66 eV, but with an ε₂ of 5.2 that is too damped to count as a plasmon. The lowest zero that is sharp, or has little loss, is the plasmon at 9.49 eV.", "Up to 8 eV, the mean ε₂ of the transitions between bands has a local peak of 7.1 at 3.2 eV. For light polarised across c, the ε₂ of the transitions between bands is already over 1 at 0.3 eV, the lowest energy that is looked at, so no onset is given. A clear window, in which it stays under 1 just above the plasmon, is looked for only where the plasmon lies under 5 eV.", "At 633 nm, depending on the polarisation, it reflects 72% across c and 76% along c, a contrast of 4 points.", "Between 0.5 and 5 eV, a small sphere of it in water absorbs with its most prominent peak at 2.42 eV, where its cross-section for each volume is 70 μm² per μm³ and ε is −2.7 + 2.8i for the polarisation that absorbs most. By 5 eV that cross-section has risen further, to 90. The sphere's plasmon needs ε₁ near −3.5 and a small ε₂.", "From 2.88 eV to 4.52 eV, ε₁ is negative for one polarisation and positive for another, and that is the widest of several such stretches. But to count as hyperbolic it has to be larger in size than ε₂ in both, and no such range is 0.05 eV wide. Within that stretch it comes nearest at 3.88 eV, where ε is −1.3 + 6.5i across c and 1.5 + 7.4i along c.", "The remaining notes are on the crystal's structure and ground state.", "Another structure of this formula, one from Alexandria in space group P4/nmm, lies 23 meV per atom below the crystal."]}, "run_times": {"this_property": ["r²SCAN single point with independent-particle optics (5 atoms, 600 k-points, 88 bands, k·p interpolation between the k-points): 61 s on 4 vCPUs (Intel Xeon)."]}}